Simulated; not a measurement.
{"formula": "Mn12O5F19", "space_group": "P1", "property": "relaxed structure and formation energy", "method": {"name": "r²SCAN+U (U = 1.7 eV on Mn)", "program": "dft", "known_error": "On oxides and halides with a U in our tests, it missed measured formation enthalpies by 0.03 eV per atom and volumes by 1% on average. Its competing phases and elements may have used any of our builds. Put on one zero, their energies agreed within 0.13 meV per atom in nine of ten, but about one magnetic run in fifty ended in another state."}, "notes": ["The hull is built from a list of measured and predicted phases of these elements, in the same method. Most of those were relaxed by a learned potential and then loosely by DFT, which in a few left the potential's cell as it was.", "The energies of the metals with a U, and of O₂, F₂ and Cl₂, each have a shift that is fitted to measured formation enthalpies.", "In our tests on fluorides of Cr and Co, the method favoured the metal's higher valence by about 0.2 eV per metal atom, which bears on the energy above the hull.", "The states at the Fermi level are averaged over about 0.1 eV.", "A label such as Mn1 counts that element's sites, in the structure's order.", "The formation energy is relative to Mn's fitted energy, O₂'s fitted energy and F₂'s fitted energy.", "r²SCAN+U can choose the wrong magnetic order, or give one to a crystal that really has none."], "caution": "Some of these results are doubtful; see the notes after them.", "values": {"formation_energy_eV_per_atom": -2.665, "energy_above_hull_meV_per_atom": 56, "band_gap_eV": 0.0, "states_at_fermi_level_per_eV_per_atom": 0.13, "unenhanced_sommerfeld_coefficient_mJ_per_K2_per_mol_of_atoms": 0.3, "density_g_per_cm3": 4.21, "volume_Å3_per_atom": 12.06, "magnetic_order": "ferromagnetic", "kind_of_order_is_decided_in_this_method": false, "net_moment_μB_per_formula_unit": 55.0, "dimensions_of_bonding": 3, "is_polar": true, "nearest_neighbours_Å": {"Mn–O": 1.87, "Mn–F": 1.93}, "neighbours": {"Mn1, Mn4, Mn5, Mn9 and Mn12": "1 O at 1.97 to 2.06 Å and 5 F at 2.05 to 2.20 Å [MnOF₅ octahedron, angles 76 to 108°]", "Mn2": "6 F at 2.06 to 2.33 Å [MnF₆ octahedron, uneven bonds, angles 76 to 108°]", "Mn3, Mn8 and Mn11": "2 O at 1.87 to 1.93 Å and 4 F at 1.93 to 2.21 Å [MnO₂F₄ octahedron, uneven bonds, angles 79 to 104°]", "Mn6": "2 O at 1.90 and 1.91 Å and 4 F at 1.95 to 2.27 Å [MnO₂F₄ octahedron, uneven bonds, angles 74 to 105°]", "Mn7": "5 F (2 at 2.08, 2 at 2.11 and 1 at 2.14 Å) and 1 O at 2.14 Å [MnF₅O octahedron, angles 77 to 98°]", "Mn10": "2 O at 1.98 and 2.52 Å and 4 F at 2.00 to 2.30 Å [distorted MnO₂F₄ trigonal prism]", "O1, O2 and O5": "3 Mn at 1.89 to 2.06 Å", "O3": "3 Mn (1 at 1.87, 1 at 1.91 and 1 at 1.98 Å)", "O4": "4 Mn (3 at 1.92 to 2.14 and 1 at 2.52 Å)", "F1": "2 Mn at 1.93 and 1.99 Å (140° apart)", "F2, F5, F6, F8, F13, F15, F17 and F18": "3 Mn at 2.00 to 2.21 Å", "F3, F4, F7, F9, F10, F12 and F16": "3 Mn at 1.95 to 2.30 Å", "F11": "3 Mn (1 at 2.01, 1 at 2.06 and 1 at 2.11 Å)", "F14 and F19": "3 Mn at 2.00 to 2.33 Å"}, "shortest_distances_of_other_pairs_Å": {"Mn–Mn": 3.07}, "lowest_mixture_of_other_formulas": [{"formula": "MnF2", "space_group": "P4_2/mnm", "share_of_atoms": 0.792, "formation_energy_eV_per_atom": -2.953, "structure_is_from": "the Materials Project"}, {"formula": "MnO2", "space_group": "P4_2/mnm", "share_of_atoms": 0.208, "formation_energy_eV_per_atom": -1.836, "structure_is_from": "the Materials Project"}], "energy_above_that_mixture_meV_per_atom": 56}, "structure": {"cell": {"a": 4.855, "b": 5.759, "c": 15.579, "alpha": 93.06, "beta": 89.6, "gamma": 93.36}, "sites": [["Mn", "1a", 0, 0, 0], ["Mn", "1a", -0.0108, 1.0069, 0.3364], ["Mn", "1a", 0.0137, 0.3278, 0.1634], ["Mn", "1a", 0.4792, 0.4653, 0.9963], ["Mn", "1a", 0.4673, 0.8138, 0.1606], ["Mn", "1a", 0.476, 0.5225, 0.3232], ["Mn", "1a", 0.5165, 0.4706, 0.659], ["Mn", "1a", 0.5189, 0.8032, 0.4989], ["Mn", "1a", 0.5139, 0.811, 0.826], ["Mn", "1a", 0.9212, 0.4056, 0.4946], ["Mn", "1a", 0.9872, 0.9539, 0.6586], ["Mn", "1a", 0.9886, 0.2771, 0.8217], ["O", "1a", 0.2062, 0.2666, 0.0595], ["O", "1a", 0.2697, 0.5405, 0.221], ["O", "1a", 0.6958, 0.5958, 0.4232], ["O", "1a", 0.7515, 0.7309, 0.5922], ["O", "1a", 0.7877, 0.0067, 0.7617], ["F", "1a", 0.2593, -0.0147, 0.5635], ["F", "1a", 0.2386, 0.2217, 0.7126], ["F", "1a", 0.2333, 0.0355, 0.8859], ["F", "1a", 0.2146, 0.3154, 0.3828], ["F", "1a", 0.2125, 0.0432, 0.224], ["F", "1a", 0.2862, 0.4991, 0.5481], ["F", "1a", 0.2606, 0.5235, 0.8789], ["F", "1a", 0.2599, 0.7632, 0.0445], ["F", "1a", 0.2661, 0.7294, 0.7175], ["F", "1a", 0.2621, 0.8066, 0.3997], ["F", "1a", 0.7016, 0.7851, 0.2728], ["F", "1a", 0.7286, 0.7531, 0.9429], ["F", "1a", 0.7293, 0.5139, 0.7766], ["F", "1a", 0.7309, 0.5543, 0.1041], ["F", "1a", 0.7427, 0.0874, 0.441], ["F", "1a", 0.757, 0.2394, 0.9356], ["F", "1a", 0.7926, 0.2409, 0.605], ["F", "1a", 0.7557, 0.0601, 0.1131], ["F", "1a", 0.7739, 0.2977, 0.2679]], "relaxed_in": "r²SCAN+U (U = 1.7 eV on Mn)", "before_relaxation": {"source": "a calculated one from the Materials Project", "space_group": "P1", "cell": {"a": 4.908, "b": 5.887, "c": 15.825, "alpha": 91.79, "beta": 90.22, "gamma": 92.31}, "sites": [["Mn", "1a", 0, 0, 0], ["Mn", "1a", 0.0016, 0.9827, 0.3304], ["Mn", "1a", 0.0243, 0.3158, 0.1629], ["Mn", "1a", 0.4752, 0.4671, 0.9948], ["Mn", "1a", 0.4832, 0.7914, 0.1615], ["Mn", "1a", 0.4909, 0.4946, 0.3267], ["Mn", "1a", 0.5033, 0.4934, 0.6594], ["Mn", "1a", 0.5078, 0.7927, 0.4985], ["Mn", "1a", 0.516, 0.827, 0.8264], ["Mn", "1a", 0.9475, 0.3464, 0.4883], ["Mn", "1a", 0.975, 0.9721, 0.6572], ["Mn", "1a", 0.9882, 0.2894, 0.8214], ["O", "1a", 0.2087, 0.2634, 0.0581], ["O", "1a", 0.2862, 0.5209, 0.2215], ["O", "1a", 0.6907, 0.5548, 0.4328], ["O", "1a", 0.7108, 0.7536, 0.6024], ["O", "1a", 0.7867, 0.0332, 0.7649], ["F", "1a", 0.2225, 0.001, 0.5523], ["F", "1a", 0.2291, 0.2515, 0.7099], ["F", "1a", 0.2304, 0.0446, 0.8861], ["F", "1a", 0.2298, 0.2744, 0.3839], ["F", "1a", 0.2306, 0.0233, 0.2211], ["F", "1a", 0.247, 0.5227, 0.5539], ["F", "1a", 0.2566, 0.5279, 0.8776], ["F", "1a", 0.2609, 0.758, 0.0468], ["F", "1a", 0.2625, 0.7533, 0.7188], ["F", "1a", 0.268, 0.7722, 0.3932], ["F", "1a", 0.7215, 0.7526, 0.2743], ["F", "1a", 0.7229, 0.7598, 0.9433], ["F", "1a", 0.7274, 0.5306, 0.7743], ["F", "1a", 0.7337, 0.5385, 0.1034], ["F", "1a", 0.7534, 0.048, 0.4361], ["F", "1a", 0.7572, 0.2492, 0.934], ["F", "1a", 0.757, 0.2563, 0.6019], ["F", "1a", 0.7635, 0.0428, 0.1144], ["F", "1a", 0.7895, 0.2725, 0.2694]]}}, "notes_on_the_results": {"notes": ["DFT reaches this structure both by itself and after a learned potential has taken the relaxation's first steps. No distortion of lower symmetry was looked for, except any that an order of spins or orbitals brings, so the crystal may be unstable against one.", "Through its 0 to 2 O and 4 to 6 F, each Mn shares edges with 1 to 3 Mn, and corners with 6 to 10 Mn (Mn–O/F–Mn 117 to 145°).", "No other structure of this formula was found to lie lower.", "The magnetic order is undecided, since the lowest states are too close to rank with confidence.", "Occupations of the d shells' natural orbitals, out of 1 for each spin, with U = 1.7 eV on Mn: Mn1, majority 1.00 × 2, 0.99 × 2, 0.82 and minority 0.11, 0.07, 0.04, 0.03, 0.02; Mn2, majority 1.00 × 3, 0.99, 0.98 and minority 0.07, 0.06, 0.02 × 3; Mn3, majority 1.00, 0.99 × 2, 0.98, 0.57 and minority 0.18, 0.10, 0.07, 0.06, 0.05; Mn4, majority 1.00 × 2, 0.99 × 2, 0.90 and minority 0.09, 0.07, 0.04, 0.03, 0.02. Other sites are left out.", "The electrons with a U may settle in several states, and this is the lowest that a search found in this cell.", "Its Fermi level lies about 1.4 eV below a gap of about 1.5 eV, with 5 holes between them for every 36 atoms.", "The crystal comes out as a metal with its U, which suits insulators: a U favours moments, and an order of charges or orbitals that would open a gap can be missed."]}, "run_times": {"relaxation_and_ground_state": ["The learned potential PET-OMat, first guess at the structure, which DFT may not use (36 atoms): 11 s on 4 vCPUs (AMD EPYC).", "r²SCAN+U single point, 70 runs (spin-polarised): from 13 s (36 atoms, 12 k-points, light settings) to 7.2 min (72 atoms, 112 k-points) on 16 vCPUs, summing to 2.0 h.", "r²SCAN+U search for the lowest filling of the orbitals, 3 runs (36 atoms, 9 k-points, spin-polarised, light settings): 30 to 83 s each on 16 vCPUs (AMD EPYC), summing to 3.1 min.", "r²SCAN+U relaxation, 9 runs (spin-polarised): from 2.1 min (36 atoms, 36 k-points, 9 steps) to 14 min (72 atoms, 48 k-points, 11 steps) on 16 vCPUs (AMD EPYC), summing to 55 min.", "r²SCAN+U single point with band energies, 3 runs (36 atoms, 224 k-points, spin-polarised): from 3.9 min (bands at 29 k-points) to 4.7 min (bands at 143 k-points) on 16 vCPUs (AMD EPYC), summing to 13 min.", "Together these used 51 vCPU-hours."]}}